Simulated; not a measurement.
{"formula": "TiCo2Cu", "space_group": "Fm-3m", "property": "relaxed structure and formation energy", "method": {"name": "r²SCAN", "program": "dft", "known_error": "On magnetic metals in our tests, it missed measured formation enthalpies by 0.08 eV per atom and volumes by 2% on average. Its competing phases and elements may have used any of our builds. Put on one zero, their energies agreed within 0.13 meV per atom in nine of ten, but about one magnetic run in fifty ended in another state."}, "notes": ["A learned potential took the relaxation's first steps, and DFT finished it. No distortion of lower symmetry was looked for, except any that an order of spins or orbitals brings, so the crystal may be unstable against one.", "The hull is built from a list of measured and predicted phases of these elements, in the same method. Most of those were relaxed by a learned potential and then loosely by DFT, which in a few left the potential's cell as it was.", "In our tests the cohesive energies of 22 transition metals missed by 0.4 eV per atom on average, and a compound carries its elements' errors in proportion.", "The states at the Fermi level are averaged over about 0.1 eV.", "The formation energy is relative to ω-Ti (lower in r²SCAN than its usual form), ferromagnetic fcc Co (lower in r²SCAN than its usual form) and fcc Cu.", "r²SCAN puts the magnetic metals Cr, Fe and Co too low in energy beside many of their compounds, so one that has been made can seem unstable, most of all where that element is among its competing phases. In our tests, the formation energies of CoSb, Co₂P, Zr₂Co, HfCo₂, FeGe, FeSi and Cr₃Si lay about 0.1 to 0.2 eV per atom above measured ones, but those of Pt's alloys with Cr or Fe (CrPt₃, FePt, FePt₃ and Fe₃Pt) lay about as far below.", "r²SCAN can give a metal moments that are too large, or that the real one lacks, and can choose the wrong order."], "caution": "Some of these results are doubtful; see the notes after them.", "structure": {"cell": {"a": 5.791}, "sites": [["Ti", "4a", 0, 0, 0], ["Co", "8c", 0.25, 0.25, 0.25], ["Cu", "4b", 0.5, 0.5, 0.5]], "relaxed_in": "r²SCAN", "before_relaxation": {"source": "a calculated one from the Alexandria database", "space_group": "Fm-3m", "cell": {"a": 5.767}, "sites": [["Ti", "4a", 0, 0, 0], ["Co", "8c", 0.25, 0.25, 0.25], ["Cu", "4b", 0.5, 0.5, 0.5]]}}, "values": {"formation_energy_eV_per_atom": -0.086, "energy_above_hull_meV_per_atom": 118, "cohesive_energy_eV_per_atom": 4.59, "band_gap_eV": 0.0, "states_at_fermi_level_per_eV_per_atom": 0.57, "unenhanced_sommerfeld_coefficient_mJ_per_K2_per_mol_of_atoms": 1.35, "density_g_per_cm3": 7.84, "volume_Å3_per_atom": 12.14, "magnetic_order": "antiferromagnetic", "kind_of_order_is_decided_in_this_method": true, "net_moment_μB_per_formula_unit": 0.0, "dimensions_of_bonding": 3, "is_polar": false, "nearest_neighbours_Å": {"Co–Cu": 2.51, "Ti–Co": 2.51}, "neighbours": {"Ti": "8 Co at 2.51 Å and 6 Cu at 2.90 Å", "Co": "4 Cu at 2.51 Å, 4 Ti at 2.51 Å and 6 Co at 2.90 Å", "Cu": "8 Co at 2.51 Å and 6 Ti at 2.90 Å"}, "lowest_mixture_of_other_formulas": [{"formula": "TiCo", "space_group": "Pm-3m", "share_of_atoms": 0.5, "formation_energy_eV_per_atom": -0.408, "structure_is_from": "the Materials Project"}, {"formula": "Co", "share_of_atoms": 0.25}, {"formula": "Cu", "share_of_atoms": 0.25}], "energy_above_that_mixture_meV_per_atom": 118}, "notes_on_the_results": {"notes": ["Another structure of this formula, one from Alexandria in space group P4/mmm, lies 33 meV per atom below the crystal. That structure has a formation energy of −0.119 eV per atom and 11.7 Å³ per atom, and is listed with 4 atoms in its primitive cell. On its own mesh of k-points, that structure's gap is zero in r²SCAN.", "In its magnetic order, a distortion strains the crystal by up to 2.9%, which is averaged out in the structure that is given."]}, "run_times": {"relaxation_and_ground_state": ["The learned potential PET-OMat, first guess at the structure, which DFT may not use (4 atoms): 14 s on 4 vCPUs (Intel Xeon).", "r²SCAN single point (4 atoms, 6×6×6 k-mesh, spin-polarised): 8 s on 4 vCPUs (Intel Xeon).", "r²SCAN relaxation (4 atoms, 9×9×9 k-mesh, spin-polarised, 9 steps): 25 s on 4 vCPUs (Intel Xeon).", "r²SCAN relaxation, 4 runs (spin-polarised): from 11 s (4 atoms, 16×16×16 k-mesh, 6 steps) to 26 s (8 atoms, 864 k-points, 5 steps) on 16 vCPUs (Intel Xeon), summing to 67 s.", "r²SCAN single point, 11 runs: from 7 s (4 atoms, 9×9×9 k-mesh, light settings) to 79 s (8 atoms, 864 k-points, spin-polarised) on 4 vCPUs (Intel Xeon), summing to 4.5 min.", "r²SCAN single point with band energies (8 atoms, 864 k-points, bands at 207 k-points, spin-polarised): 23 s on 16 vCPUs (Intel Xeon).", "Together these used 45 vCPU-minutes."]}}